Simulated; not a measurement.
{"formula": "LaZrZn4", "space_group": "P6/mmm", "property": "orbital make-up of the electronic states", "method": {"name": "r²SCAN, with Löwdin's projections of the states", "program": "our DFT code", "known_error": "In our tests on 61 crystals, our DFT code and VASP agreed within 0.05 eV on a centre and 1 point on a share nine times in ten, but another choice of orbitals often changes a share by 10 to 60% of itself, and typically moves a centre by 0.1 eV, or by 0.3 for an early metal's d and 0.7 for a metal's p."}, "notes": ["Our DFT code projects the states on free atoms' orbitals, made orthogonal by Löwdin's method, and our own script averages over energy, so counts and shares are approximate.", "A shell's centre is the mean energy of the middle 80% of its filled states, over all its element's atoms, and its marks are the means around their 10% and 90% points. Its count includes its share of the bonds, so a formally empty shell has one too.", "In our tests against measurement (in arXiv:1505.05245 and arXiv:2007.11150), r²SCAN put the d states of Zn and Cd 1.6 to 3.2 eV too high.", "Energies are from the Fermi level, and states are counted down to −12 eV, or −17 for La 5d, Zr 4d and Zn 3d. A shell may have gaps between its marks, so its centre is a mean and needn't be a level. Weight in a distant band can pull a mark far out, and the centre too.", "Densities of states are of both spins, and are converged to about 5%, except beside narrow peaks and in dips. Those at the Fermi level are averaged over about 0.1 eV, so beside a steep edge they take in its tail.", "The rest of the states lies in shells that aren't named, such as most elements' outer s, or in no orbital, as between the atoms. Most metals' empty p shells aren't projected on, so their neighbours' counts and shares take in part of that weight.", "The d shell of La is wide enough to take in part of the neighbours' states, so its weight in the filled states and at the Fermi level can be too high.", "The f shell of La is empty in the free atom, so its count is mixed in from other states, and its weight in the filled states and at the Fermi level depends much on the projection."], "caution": "The crystal's structure or ground state is in some doubt; see the notes after the results.", "values": {"filled_shells": {"La 5d": {"electrons_per_atom": 2.5, "centre_eV": -1.51, "lower_mark_eV": -5.2, "upper_mark_eV": -0.2}, "La 4f": {"electrons_per_atom": 0.1, "centre_eV": -1.17, "lower_mark_eV": -4.5, "upper_mark_eV": -0.1}, "Zr 4d": {"electrons_per_atom": 3.7, "centre_eV": -1.78, "lower_mark_eV": -5.6, "upper_mark_eV": -0.3}, "Zn 3d": {"electrons_per_atom": 9.9, "centre_eV": -7.2, "lower_mark_eV": -7.6, "upper_mark_eV": -6.7}}, "states_at_the_fermi_level_per_eV_per_atom": 0.57, "mean_states_per_eV_per_atom_in_ranges_from_the_fermi_level": {"−1.5 to 0 eV": 0.71, "−0.3 to 0 eV": 0.76, "0 to 0.3 eV": 0.52, "0 to 1.5 eV": 0.52}, "shares_at_the_fermi_level_percent": {"Zr 4d": 34, "La 5d": 33, "La 4f": 3, "Zn 3d": 2, "the rest": 28}, "states_at_the_fermi_level_per_eV_per_atom_of_its_element": {"La 5d": 1.13, "La 4f": 0.088, "Zr 4d": 1.16, "Zn 3d": 0.015}}, "structure": {"cell": {"a": 4.352, "c": 7.372}, "sites": [["La", "1a", 0, 0, 0], ["Zr", "1b", 0, 0, 0.5], ["Zn", "4h", "1/3", "2/3", 0.3049]], "relaxed_in": "r²SCAN", "starting_structure": "a calculated one from the Alexandria database"}, "ground_state": {"method": "r²SCAN", "program": "our DFT code", "energy_above_hull_meV_per_atom": 6, "magnetic_order": "antiferromagnetic", "kind_of_order_is_decided_in_this_method": false}, "notes_on_the_results": {"notes": ["Within 1.5 eV of the Fermi level the density of states, per eV and atom and averaged over about 0.1 eV, is highest (0.96) at −0.45 eV. It stays above half of that from −1.33 to +0.62 eV. Within 1.5 eV of the Fermi level it is lowest (0.35) at +1.25 eV.", "The remaining notes are on the crystal's structure and ground state.", "The magnetic order is undecided, since the lowest states are too close to rank with confidence. DFT often gives a metal weak moments that the real one lacks, so this one's may not be real."]}, "run_times": {"this_property": ["Our DFT code, r²SCAN single point with density of states (12 atoms, 300 k-points, 1,445-point k-mesh for the density of states, spin-polarised): 31 s on 16 vCPUs (AMD EPYC)."]}}